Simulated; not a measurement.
{"formula": "Ti2WSn", "space_group": "P4/mmm", "property": "plasma frequency and Fermi velocity", "method": {"name": "r²SCAN", "program": "The DFT code and BoltzTraP2 26.3.1", "known_error": "In our tests on 28 metals, its plasma frequencies missed the measured ones by 13% in the median and were mostly too high, most of all in the magnets Fe and FeSn, at 1.7 and 2.6 times the measured."}, "notes": ["BoltzTraP2 interpolated the bands from 660 irreducible k-points. The sums over the Fermi surface are at 300 K, without spin–orbit coupling. The plasma frequency is Drude's, unscreened. All electrons are taken to have one mean free path λ, which isn't calculated. Correlations that make electrons heavier are left out."], "values": {"plasma_frequency_eV": 3.43, "rms_fermi_velocity_1e5_m_per_s": 3.58, "resistivity_times_mean_free_path_1e-16_ohm_m2": 16.4, "lowest_plasma_frequency_eV": 3.29, "highest_plasma_frequency_eV": 3.7, "resistivity_times_mean_free_path_along_best_axis_1e-16_ohm_m2": 13.8, "resistivity_times_mean_free_path_along_worst_axis_1e-16_ohm_m2": 18.1}, "structure": {"cell": {"a": 3.356, "c": 6.117}, "sites": [["Ti", "2g", 0, 0, 0.2295], ["W", "1c", 0.5, 0.5, 0], ["Sn", "1d", 0.5, 0.5, 0.5]], "relaxed_in": "r²SCAN", "starting_structure": "a calculated one from the Alexandria database"}, "ground_state": {"method": "r²SCAN", "program": "dft", "energy_above_hull_meV_per_atom": 43, "magnetic_order": "none"}, "notes_on_the_results": {"notes": ["The plasma frequency is 3.29 eV in the ab plane and 3.70 along c, with a root mean square of 3.43. On their own k-mesh, these sums have 0.60 states per eV and atom at the Fermi level.", "The resistivity times λ is 18.1 × 10⁻¹⁶ Ω m² in the ab plane and 13.8 along c, with a harmonic mean of 16.4."]}, "run_times": {"this_property": ["r²SCAN single point with band energies, 5 runs (4 atoms, 648 k-points): from 8 s (bands at 108 k-points) to 14 s (bands at 660 k-points) on 4 vCPUs (AMD EPYC), summing to 60 s.", "BoltzTraP2, band interpolation and Boltzmann transport, 3 runs (4 atoms, 6 bands): from 4 s (108 irreducible k-points) to 6 s (660 irreducible k-points) on 4 vCPUs (Intel Xeon), summing to 15 s.", "Together these used 5.0 vCPU-minutes."]}}